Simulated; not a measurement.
{"formula": "K3SbSe3", "space_group": "P2_13", "property": "orbital make-up of the electronic states", "method": {"name": "r²SCAN+rVV10, with Löwdin's projections of the states", "program": "our DFT code", "known_error": "In our tests on 61 crystals, our DFT code and VASP agreed within 0.05 eV on a centre and 1 point on a share nine times in ten, but another choice of orbitals often changes a share by 10 to 60% of itself, and typically moves a centre by 0.1 eV, or by 0.3 for an early metal's d and 0.7 for a metal's p."}, "notes": ["Our DFT code projects the states on free atoms' orbitals, made orthogonal by Löwdin's method, and our own script averages over energy, so counts and shares are approximate.", "A shell's centre is the mean energy of the middle 80% of its filled states, over all its element's atoms, and its marks are the means around their 10% and 90% points. Its count includes its share of the bonds, so a formally empty shell has one too.", "Energies are from the valence-band top, and states are counted down to −17 eV. A shell may have gaps between its marks, so its centre is a mean and needn't be a level. Weight in a distant band can pull a mark far out, and the centre too.", "The shares of the highest filled and the lowest empty state are means over any states that are degenerate with them. Those within 0.3 eV can differ, since a flatter band nearby can outweigh that state.", "The rest of the states lies in shells that aren't named, such as most elements' outer s, or in no orbital, as between the atoms. Most metals' empty p shells aren't projected on, so their neighbours' counts and shares take in part of that weight.", "These states are calculated without spin–orbit coupling, which would split Sb 5p and Se 4p.", "The remaining notes are on the crystal's structure and ground state.", "The gap in r²SCAN+rVV10 is typically 20 to 30% too narrow, by our tests."], "values": {"filled_shells": {"K 3p": {"electrons_per_atom": 6.0, "centre_eV": -13.12, "lower_mark_eV": -13.5, "upper_mark_eV": -12.7}, "Sb 5s": {"electrons_per_atom": 1.7, "centre_eV": -8.26, "lower_mark_eV": -12.5, "upper_mark_eV": -2.9}, "Sb 5p": {"electrons_per_atom": 2.7, "centre_eV": null, "lower_mark_eV": null, "upper_mark_eV": -1.0}, "Se 4p": {"electrons_per_atom": 5.0, "centre_eV": -1.13, "lower_mark_eV": -3.3, "upper_mark_eV": -0.2}}, "shares_within_0.3_eV_of_the_valence_band_top_percent": {"Se 4p": 78, "Sb 5p": 11, "Sb 5s": 7, "the rest": 4}, "shares_within_0.3_eV_of_the_conduction_band_bottom_percent": {"Sb 5p": 39, "Se 4p": 32, "Sb 5s": 6, "the rest": 23}, "shares_of_the_highest_filled_state_percent": {"Se 4p": 77, "Sb 5p": 13, "Sb 5s": 7, "the rest": 3}, "shares_of_the_lowest_empty_state_percent": {"Sb 5p": 39, "Se 4p": 28, "Sb 5s": 4, "the rest": 29}}, "structure": {"cell": {"a": 9.711}, "sites": [["K", "4a", 0.0751, 0.0751, 0.0751], ["K", "4a", 0.3138, 0.3138, 0.3138], ["K", "4a", 0.8203, 0.8203, 0.8203], ["Sb", "4a", 0.5313, 0.5313, 0.5313], ["Se", "12b", 0.0023, 0.2215, 0.3936]], "relaxed_in": "r²SCAN+rVV10", "starting_structure": "a measured one from the Crystallography Open Database"}, "ground_state": {"method": "r²SCAN+rVV10", "program": "our DFT code", "energy_above_hull_meV_per_atom": 0, "magnetic_order": "none"}, "notes_on_the_results": {"notes": ["Part of Sb 5p lies far down, among the s bands, which pull its lower mark down to −9.3 eV, and can pull its centre too, which comes out at −3.01 eV, so neither is given as a value.", "The highest energy at which K 3p holds most of the states is −12.81 eV, and the next band begins 0.20 eV above that."]}, "run_times": {"this_property": ["Our DFT code, r²SCAN+rVV10 single point with density of states (28 atoms, 3×3×3 k-mesh, 6×6×6 k-mesh for the density of states): 1.9 min on 16 vCPUs (AMD EPYC)."]}}